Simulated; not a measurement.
{"formula": "Li2CoAlO4", "space_group": "C2/m", "property": "electric field gradients and quadrupole couplings", "method": {"name": "r²SCAN+U (U = 2.3 eV on Co)", "program": "dft", "known_error": "In our tests on 74 crystals, none a known magnet or with a U, 83 quadrupole couplings lay typically 10% from the measured ones, but small ones can be far off, and in four salts with nearly degenerate d orbitals Fe's Mössbauer splittings were mostly 1.6 to 3 times too large."}, "notes": ["The gradients are for atoms at rest. Vzz is the tensor's principal value of largest size. A coupling is the size of eQVzz/h, for the isotope's tabulated quadrupole moment Q (Stone, IAEA, INDC(NDS)-0833, 2021). A site's number counts its element's sites in the structure's order.", "The remaining notes are on the crystal's structure and ground state.", "In a compound of low-spin Fe, Co or Ni without moments, the gap in r²SCAN+U can be too wide as well as too narrow."], "values": {"sites": {"Li": {"Vzz_1e21_V_per_m2": 0.02, "asymmetry": 0.15, "isotope": "7Li", "quadrupole_coupling_size_MHz": 0.019, "highest_NQR_line_MHz": 0.01}, "Co": {"Vzz_1e21_V_per_m2": -1.26, "asymmetry": 0.39, "isotope": "59Co", "quadrupole_coupling_size_MHz": 12.7, "highest_NQR_line_MHz": 2.69}, "Al": {"Vzz_1e21_V_per_m2": 0.59, "asymmetry": 0.07, "Vzz_axis": "along a", "isotope": "27Al", "quadrupole_coupling_size_MHz": 2.11, "highest_NQR_line_MHz": 0.631}, "O1": {"Vzz_1e21_V_per_m2": 5.04, "asymmetry": 0.38, "isotope": "17O", "quadrupole_coupling_size_MHz": 3.12, "highest_NQR_line_MHz": 0.912}, "O2": {"Vzz_1e21_V_per_m2": -5.17, "asymmetry": 0.34, "isotope": "17O", "quadrupole_coupling_size_MHz": 3.2, "highest_NQR_line_MHz": 0.939}}}, "structure": {"cell": {"a": 9.548, "b": 2.8, "c": 4.844, "beta": 99.77}, "sites": [["Li", "4i", 0.2555, 0, 0.7551], ["Co", "2a", 0, 0, 0], ["Al", "2d", 0, 0.5, 0.5], ["O", "4i", 0.1089, 0, 0.3733], ["O", "4i", 0.3911, 0, 0.1337]], "relaxed_in": "r²SCAN+U (U = 2.3 eV on Co)", "starting_structure": "a calculated one from the Materials Project"}, "ground_state": {"method": "r²SCAN+U", "program": "dft", "energy_above_hull_meV_per_atom": 0, "magnetic_order": "none"}, "notes_on_the_results": {"notes": ["By Löwdin's projections, Al's p orbital along the axis of Vzz holds 0.46 electrons, and the two across it 0.45 each on average. These counts move charge from anions to cations, so they compare only between sites with like neighbours, and to about 0.03 electron. In our tests an imbalance of under 0.2 electron followed the gradient poorly."]}, "run_times": {"this_property": ["r²SCAN+U single point with electric field gradients (8 atoms, 648 k-points): 25 s on 4 vCPUs (Intel Xeon).", "r²SCAN+U single point (8 atoms, 648 k-points): 24 s on 4 vCPUs (Intel Xeon).", "Together these used 3.3 vCPU-minutes."]}}